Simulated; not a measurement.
{"formula": "C13H13N", "space_group": "P2_1", "property": "electric field gradients and quadrupole couplings", "method": {"name": "r²SCAN+rVV10", "program": "dft", "known_error": "In our tests on 74 crystals, 83 quadrupole couplings of various elements lay typically 10% from the measured ones, and within 25% four times in five, though small ones can be far off."}, "notes": ["The gradients are for atoms at rest. Vzz is the tensor's principal value of largest size. A coupling is the size of eQVzz/h, for the isotope's tabulated quadrupole moment Q (Stone, IAEA, INDC(NDS)-0833, 2021). A site's number counts its element's sites in the structure's order.", "Our tests had no ²H, and no ¹⁴N in a molecule. Where water or a CH₃, NH₃ or NH₄ group turns, a measured coupling is an average, and can be far smaller.", "The remaining notes are on the crystal's structure and ground state.", "In a crystal of molecules, the gap in r²SCAN+rVV10 was typically 35 to 45% narrower than by G₀W₀ in our tests."], "structure": {"cell": {"a": 8.231, "b": 6.277, "c": 8.955, "beta": 100.76}, "sites": [["C", "2a", 0.0121, 0, 0.3917], ["C", "2a", 0.0377, 0.7738, 0.813], ["C", "2a", 0.0679, 0.3258, 0.7159], ["C", "2a", 0.0935, 0.164, 0.3041], ["C", "2a", 0.1493, 0.621, 0.9126], ["C", "2a", 0.1691, 0.4088, 0.8618], ["C", "2a", 0.2816, 0.2798, 0.9522], ["C", "2a", 0.3378, 0.5681, 0.1346], ["C", "2a", 0.3711, 0.3563, 0.0913], ["C", "2a", 0.421, 0.646, 0.2766], ["C", "2a", 0.4321, 0.812, 0.6744], ["C", "2a", 0.4663, 0.0205, 0.63], ["C", "2a", 0.488, 0.2313, 0.189], ["H", "2a", 0.0156, 0.3834, 0.1147], ["H", "2a", 0.0303, 0.7249, 0.2545], ["H", "2a", 0.0809, 0.5781, 0.554], ["H", "2a", 0.1023, 0.9289, 0.4833], ["H", "2a", 0.1165, 0.8709, 0.7535], ["H", "2a", 0.1454, 0.2219, 0.6605], ["H", "2a", 0.1625, 0.283, 0.38], ["H", "2a", 0.182, 0.0832, 0.2461], ["H", "2a", 0.3017, 0.1169, 0.9187], ["H", "2a", 0.3437, 0.7143, 0.5992], ["H", "2a", 0.3938, 0.807, 0.3087], ["H", "2a", 0.4034, 0.0822, 0.5213], ["H", "2a", 0.4883, 0.5704, 0.8456], ["N", "2a", 0.229, 0.6967, 0.0437]], "relaxed_in": "r²SCAN+rVV10", "starting_structure": "a measured one from the Crystallography Open Database"}, "values": {"sites": {"C1": {"Vzz_1e21_V_per_m2": -0.3, "asymmetry": 0.79}, "C2": {"Vzz_1e21_V_per_m2": -0.61, "asymmetry": 0.59}, "C3": {"Vzz_1e21_V_per_m2": 0.67, "asymmetry": 0.63}, "C4": {"Vzz_1e21_V_per_m2": -0.55, "asymmetry": 0.58}, "C5": {"Vzz_1e21_V_per_m2": 3.2, "asymmetry": 0.34}, "C6": {"Vzz_1e21_V_per_m2": 2.78, "asymmetry": 0.3}, "C7": {"Vzz_1e21_V_per_m2": 3.33, "asymmetry": 0.2}, "C8": {"Vzz_1e21_V_per_m2": 2.53, "asymmetry": 0.71}, "C9": {"Vzz_1e21_V_per_m2": 2.81, "asymmetry": 0.06}, "C10": {"Vzz_1e21_V_per_m2": 2.75, "asymmetry": 0.31}, "C11": {"Vzz_1e21_V_per_m2": 2.72, "asymmetry": 0.25}, "C12": {"Vzz_1e21_V_per_m2": 2.98, "asymmetry": 0.17}, "C13": {"Vzz_1e21_V_per_m2": 2.98, "asymmetry": 0.23}, "H1": {"Vzz_1e21_V_per_m2": 2.77, "asymmetry": 0.02, "isotope": "2H", "quadrupole_coupling_size_MHz": 0.191, "highest_NQR_line_MHz": 0.145}, "H2": {"Vzz_1e21_V_per_m2": 2.67, "asymmetry": 0.03, "isotope": "2H", "quadrupole_coupling_size_MHz": 0.185, "highest_NQR_line_MHz": 0.14}, "H3": {"Vzz_1e21_V_per_m2": 2.74, "asymmetry": 0.01, "isotope": "2H", "quadrupole_coupling_size_MHz": 0.19, "highest_NQR_line_MHz": 0.143}, "H4": {"Vzz_1e21_V_per_m2": 2.78, "asymmetry": 0.02, "isotope": "2H", "quadrupole_coupling_size_MHz": 0.192, "highest_NQR_line_MHz": 0.145}, "H5": {"Vzz_1e21_V_per_m2": 2.7, "asymmetry": 0.02, "isotope": "2H", "quadrupole_coupling_size_MHz": 0.186, "highest_NQR_line_MHz": 0.141}, "H6": {"Vzz_1e21_V_per_m2": 2.74, "asymmetry": 0.03, "isotope": "2H", "quadrupole_coupling_size_MHz": 0.19, "highest_NQR_line_MHz": 0.144}, "H7": {"Vzz_1e21_V_per_m2": 2.75, "asymmetry": 0.02, "isotope": "2H", "quadrupole_coupling_size_MHz": 0.19, "highest_NQR_line_MHz": 0.144}, "H8": {"Vzz_1e21_V_per_m2": 2.68, "asymmetry": 0.02, "isotope": "2H", "quadrupole_coupling_size_MHz": 0.186, "highest_NQR_line_MHz": 0.14}, "H9": {"Vzz_1e21_V_per_m2": 2.79, "asymmetry": 0.07, "isotope": "2H", "quadrupole_coupling_size_MHz": 0.193, "highest_NQR_line_MHz": 0.148}, "H10": {"Vzz_1e21_V_per_m2": 2.9, "asymmetry": 0.06, "isotope": "2H", "quadrupole_coupling_size_MHz": 0.2, "highest_NQR_line_MHz": 0.153}, "H11": {"Vzz_1e21_V_per_m2": 2.89, "asymmetry": 0.05, "isotope": "2H", "quadrupole_coupling_size_MHz": 0.2, "highest_NQR_line_MHz": 0.152}, "H12": {"Vzz_1e21_V_per_m2": 2.86, "asymmetry": 0.06, "isotope": "2H", "quadrupole_coupling_size_MHz": 0.198, "highest_NQR_line_MHz": 0.151}, "H13": {"Vzz_1e21_V_per_m2": 2.83, "asymmetry": 0.06, "isotope": "2H", "quadrupole_coupling_size_MHz": 0.195, "highest_NQR_line_MHz": 0.15}, "N": {"Vzz_1e21_V_per_m2": -9.13, "asymmetry": 0.19, "Vzz_axis": "at 57° to its shortest bond (to C)", "isotope": "14N", "quadrupole_coupling_size_MHz": 4.51, "highest_NQR_line_MHz": 3.6}}}, "ground_state": {"method": "r²SCAN+rVV10", "program": "dft", "energy_above_hull_meV_per_atom": 121, "magnetic_order": "none"}, "notes_on_the_results": {"notes": ["By Löwdin's projections, N's p orbital along the axis of Vzz holds 1.62 electrons, and the two across it 1.15 each on average. These counts move charge from anions to cations, so they compare only between sites with like neighbours, and to about 0.03 electron. In our tests such counts followed large changes of a gradient, but not always those of about 10%.", "The remaining notes are on the crystal's structure and ground state.", "Its volume ends 9% smaller than in the measured structure from which it began. The calculation leaves out thermal and zero-point expansion."]}, "run_times": {"this_property": ["r²SCAN+rVV10 single point with electric field gradients (54 atoms, 90 k-points): 22 s on 16 vCPUs (AMD EPYC).", "r²SCAN+rVV10 single point (54 atoms, 90 k-points): 32 s on 16 vCPUs (AMD EPYC).", "Together these used 14 vCPU-minutes."]}}